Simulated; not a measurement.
{"formula": "Ni5Pt6", "space_group": "P2/m", "property": "electric field gradients and quadrupole couplings", "method": {"name": "r²SCAN", "program": "our DFT code", "known_error": "These runs use our DFT code's usual PAW data, as the ground state did."}, "notes": ["The gradients are for atoms at rest. Vzz is the tensor's principal value of largest size. A coupling is the size of eQVzz/h, for the isotope's tabulated quadrupole moment Q (Stone, IAEA, INDC(NDS)-0833, 2021). A site's number counts its element's sites in the structure's order.", "Spin–orbit coupling is left out, which can move the gradients at and beside Pt. In our tests it moved some heavy elements' by next to nothing, and Bi's in Bi₂Se₃ by over half.", "The gradients are those of the magnetic state, whose order, uneven filling of the orbitals or slight distortion can give a site a gradient or an asymmetry that the structure's symmetry forbids. Where it makes a site's atoms differ, the largest is given. An NQR line leaves out the hyperfine field of that order, which would split it.", "The remaining notes are on the crystal's structure and ground state.", "Another structure of this formula, one from Alexandria in space group P1, lies 34 meV per atom below the crystal.", "r²SCAN can give a metal moments that are too large, or that the real one lacks, and can choose the wrong order."], "caution": "Some of these results are doubtful; see the notes after them.", "structure": {"cell": {"a": 4.43, "b": 5.392, "c": 6.455, "beta": 94.75}, "sites": [["Ni", "1a", 0, 0, 0], ["Ni", "2m", 0.3344, 0, 0.666], ["Ni", "2n", 0.335, 0.5, 0.6675], ["Pt", "2j", 0.5, 0.253, 0], ["Pt", "4o", 0.1647, 0.2529, 0.3302]], "relaxed_in": "r²SCAN", "starting_structure": "a calculated one from the Alexandria database"}, "values": {"sites": {"Ni1": {"Vzz_1e21_V_per_m2": 2.95, "asymmetry": 0.21, "isotope": "61Ni", "quadrupole_coupling_size_MHz": 11.6, "highest_NQR_line_MHz": 5.82}, "Ni2": {"Vzz_1e21_V_per_m2": 2.59, "asymmetry": 0.18, "isotope": "61Ni", "quadrupole_coupling_size_MHz": 10.2, "highest_NQR_line_MHz": 5.11}, "Ni3": {"Vzz_1e21_V_per_m2": 1.87, "asymmetry": 0.8, "isotope": "61Ni", "quadrupole_coupling_size_MHz": 7.31, "highest_NQR_line_MHz": 4.03}, "Pt1": {"Vzz_1e21_V_per_m2": 11.1, "asymmetry": 0.59, "Vzz_axis": "at 65° to its shortest bond (to Ni)"}, "Pt2": {"Vzz_1e21_V_per_m2": 8.68, "asymmetry": 0.46, "Vzz_axis": "at 51° to its shortest bond (to Ni)"}}}, "ground_state": {"method": "r²SCAN", "program": "our DFT code", "energy_above_hull_meV_per_atom": 82, "magnetic_order": "ferromagnetic"}, "notes_on_the_results": {"notes": ["By Löwdin's projections in our DFT code, Pt1's d orbitals hold 9.01 electrons, and dxy + dx²−y² − (dxz + dyz)/2 − dz² is −0.12, with z along the axis of Vzz; Pt2's d orbitals hold 9.03 electrons, and dxy + dx²−y² − (dxz + dyz)/2 − dz² is −0.11, with z along the axis of Vzz. These counts move charge from anions to cations, so they compare only between sites with like neighbours, and to about 0.03 electron. A positive imbalance makes Vzz more positive, but uneven p orbitals, which aren't counted, often outweigh it.", "The gradient at Pt1 and Pt2 is what is left of large parts that cancel.", "The gradient at Ni1, Ni2 and Ni3 is less sure than the known error says. In our repeats of gradients over 0.3 × 10²¹ V/m² that passed our other checks, our DFT code's and VASP's sizes differed by over a quarter at 17 of 48 sites of Ni, against 4% of the sites of most other elements.", "At Ni1, Ni2 and Ni3, a coarser mesh of k-points may change the gradient by up to a quarter, or by 0.04 × 10²¹ V/m² where it is small.", "We haven't compared a gradient at Pt1 and Pt2 with measurement, so the known error doesn't cover it.", "Where the asymmetry is near 1, Vzz's sign and axis say little."]}, "run_times": {"this_property": ["Our DFT code, r²SCAN single point with electric field gradients (11 atoms, 1,152 k-points, spin-polarised): 4.0 min on 16 vCPUs (Intel Xeon).", "Our DFT code, r²SCAN single point with electric field gradients on a coarser k-mesh as a check (11 atoms, 550 k-points, spin-polarised): 92 s on 16 vCPUs (Intel Xeon).", "Our DFT code, r²SCAN single point (11 atoms, 550 k-points, spin-polarised): 88 s on 16 vCPUs (AMD EPYC).", "Together these used 1.9 vCPU-hours."]}}